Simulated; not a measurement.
{"formula": "TbYCu2O4", "space_group": "P-3m1", "property": "refractive index and optical absorption", "method": {"name": "r²SCAN by independent particles, moved to HSE06's gap, without excitons, local fields, phonons or spin–orbit coupling", "program": "our DFT code", "known_error": "We have no test with 4f electrons held in the core, and in our tests on 54 other crystals with direct gaps over 1.2 eV, it missed the refractive index measured below the gap by 3% on average."}, "notes": ["The 4f electrons of Tb are held in the core, so every transition from or to them is missing, and the real crystal can absorb light below these onsets.", "The onsets share the error of HSE06's gap. In our tests on 80 compounds of Cu or Ag, HSE06 missed the measured gap by 0.35 eV on average, and was usually too narrow.", "The remaining notes are on the crystal's structure and ground state.", "Tb is calculated as trivalent, with its 4f electrons held in the core, so their moment and levels are left out. Its PAW file is pslibrary's, regenerated with an added f projector that was set by agreement with VASP.", "r²SCAN binds monovalent Cu in oxides too weakly against divalent Cu and the metal, by about 0.1 eV for each Cu atom in our test against measurement. So it makes Cu₂O unstable against CuO and Cu, though the real one is stable. Tb's filled 4f level can really lie above the anions' bands, and narrow the gap greatly.", "r²SCAN puts Cu's and Ag's filled d levels too high, so such a compound's gap is typically 0.8 to 1.5 eV too narrow, and can close."], "structure": {"cell": {"a": 3.547, "c": 11.331}, "sites": [["Tb", "1a", 0, 0, 0], ["Y", "1b", 0, 0, 0.5], ["Cu", "2d", "1/3", "2/3", 0.2507], ["O", "2d", "1/3", "2/3", 0.0912], ["O", "2d", "1/3", "2/3", 0.4102]], "relaxed_in": "r²SCAN", "starting_structure": "a calculated one from the Open Quantum Materials Database"}, "values": {"refractive_index_at_long_wavelengths": 2.06, "electronic_permittivity": 4.24, "refractive_index_at_589_nm": 2.14, "refractive_index_at_589_nm_by_polarisation": {"across c": 2.2, "along c": 2.02}, "birefringence_at_long_wavelengths": 0.143, "birefringence_at_589_nm": 0.184, "abbe_number": 16, "onset_of_direct_absorption_at_1_per_μm_eV": 4.03, "onset_above_band_gap_eV": 0.11, "onset_of_direct_absorption_at_10_per_μm_eV": 4.08, "direct_absorption_at_589_nm_per_μm": 0, "efficiency_of_an_ideal_solar_cell_0.5_μm_thick_by_direct_absorption_percent": 0.0}, "ground_state": {"method": "r²SCAN", "program": "our DFT code", "energy_above_hull_meV_per_atom": 23, "magnetic_order_without_4f_moments": "none"}, "notes_on_the_results": {"notes": ["Every transition is moved up by 1.03 eV, which makes the least direct gap 4.03 eV, as in HSE06. The band gap in HSE06 is 3.93 eV, and without phonons nothing is absorbed between the two.", "The transition across r²SCAN's least direct gap, at M, is allowed: its Kane energy 2|p|²/m is 2.49 eV, as a mean over polarisations (3.7 across c and 0.00 along c).", "Some polarisation reaches 1 per μm at 4.03 eV, and at 4.14 eV all of them do, a spread of 0.11 eV. By axis, it is first reached at 4.03 eV across c and 4.14 eV along c.", "Up to 11 eV, the mean ε₂, smoothed by 0.1 eV, has 5 peaks, of which the lowest in energy and the most prominent are 7.5 at 5.0 eV, 2.8 at 6.1 eV, 4.0 at 7.5 eV and 4.2 at 8.9 eV."]}, "run_times": {"this_property": ["Our DFT code, HSE06 single point with band energies (8 atoms, 98 k-points, bands at 4 k-points): 71 s on 16 vCPUs (Intel Xeon).", "Our DFT code, r²SCAN single point with independent-particle optics (8 atoms, 144 k-points, 79 bands, k·p interpolation between the k-points): 35 s on 4 vCPUs (Intel Xeon).", "Our DFT code, r²SCAN single point with independent-particle optics (8 atoms, 144 k-points, 1 k-point for the optics, 24 empty bands): 20 s on 4 vCPUs (Intel Xeon).", "Together these used 23 vCPU-minutes."]}}